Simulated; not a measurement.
{"material": "NbIr on 6H-SiC(000-1)", "family": "contacts to silicon carbide", "design": {"semiconductor": "6H-SiC", "face": "(000-1)", "contact": "NbIr"}, "name": "NbIr on 6H-SiC(000-1)", "semiconductor": "6H-SiC", "semiconductor_face": "(000-1)", "contact": "NbIr", "contact_structure": "relaxed from COD 2310164", "contact_space_group": "P4/mmm", "spin": "none, so any magnetic order is left out", "terminating_element": null, "segregated_element": null, "method": "Periodic cells of alternating semiconductor and contact, each with two interfaces and its own orientation of the contact, which takes the strain. The learned potential PET-MAD chose each cell's endings and arrangement. Our DFT code then relaxed all but the semiconductor's middle in r²SCAN (PAW, 480 eV). A barrier joins r²SCAN's Fermi level to the bulk's HSE06 band edges through the electrostatic potential in that middle, with spin–orbit coupling in the valence edge. It is the named face's, and the interface energy is the mean of that face's and the opposite one's. The interface energy is against the bulk semiconductor and the strained contact, whose strain energy is the learned potential's, at the chemical potentials given, which are in the middle of any range that is left free, and against the pure element for any added atoms. That with no reservoir has each cell at the potentials that favour it least, of those that the two crystals allow. A relaxation has settled once its forces are under 0.12 eV/Å and the next step promises under 0.03 eV, or once they are under 0.35 eV/Å and two steps have gained under 0.03 eV.", "check_against_measurements": {"summary": "This method failed its comparison with measurements on such contacts. Against 8 published barriers of cleanly laid or reacted contacts on bare 6H-SiC, it was 0.39 eV off (root mean square), and 0.18 eV too high on average. Seven more, on oxygen-covered 3C-SiC, were 0.71 eV too low. Over all 15, the difference between two contacts was 0.51 eV off, which is worse than the 0.41 eV of predicting none, and had the right sign in only 12 of 23 pairs that differ by 0.2 eV or more. Most compounds, and interface energies, are unchecked. The calculated gaps are 0.11 to 0.14 eV under the measured ones in Hara's thesis (Kyoto University). So these values are this method's, and aren't known to be a real contact's.", "properties": {}}, "notes": ["on this polar face the barrier is rough, as the potential's slope in the semiconductor's middle is followed in a straight line to the face", "every interface is clean and at 0 K; the search lets the outer 3 to 4 Å of each crystal mix, which for a reactive metal can take up most or all of the contact, as that may be only 11 Å thick", "the search is short and can miss the lowest arrangement, and the barriers have no image lowering or band bending", "the k-mesh is shifted to leave out the zone's centre, so states at a band's very edge aren't sampled; a negative barrier means that the Fermi level lies in the band, and its size is rough", "VASP supplied the band edges' small steps from the k-mesh to the true extrema, and the spin–orbit shift", "the search could add or remove outer atoms, so the element that meets the contact needn't be the one that usually ends this face"], "caution": "Some of these results are doubtful; see the notes after them.", "electron_barrier_eV": 1.32, "hole_barrier_eV": 1.59, "hse06_band_gap_eV": 2.91, "interface_energy_J_per_m2": 1.21, "interface_energy_with_no_reservoir_J_per_m2": 1.6, "values_are": "means over the cells", "cells_without_a_result": 0, "barrier_standard_error_eV": 0.16, "barrier_standard_error_is": "from the 0.27 eV by which such a contact's cells usually scatter", "chemical_potentials_against_the_elements_eV": {"Si": -0.36, "C": -0.36, "Nb": -0.59, "Ir": -0.59}, "cells": [{"contact_face": "(100)", "contact_strains_percent": [-0.7, -6.9], "area_angstrom2": 41.0, "formula": "C40Ir20Nb21Si45", "electron_barrier_eV": 1.19, "hole_barrier_eV": 1.72, "interface_energy_J_per_m2": 1.46, "rough_electron_barrier_at_the_opposite_face_eV": 0.4, "k_mesh": [6, 4, 1], "largest_force_eV_per_angstrom": 0.052, "relaxation_settled": true, "thickest_mixed_layer_angstrom": 0.0, "contact_atoms": 41, "contact_atoms_over_3.6_angstrom_from_the_semiconductors": 28, "structure_from_the_learned_potential": {"lattice_angstrom": [[4.615, 2.664, 0.0], [-6.153, 5.329, 0.0], [-1.542, -0.74, 37.613]], "species": ["Nb", "Nb", "Nb", "Nb", "Ir", "Ir", "Ir", "Ir", "Nb", "Nb", "Nb", "Nb", "Nb", "Si", "Si", "Si", "Si", "Si", "C", "C", "C", "C", "C", "Si", "Si", "Si", "Si", "Si", "C", "C", "C", "C", "C", "Si", "Si", "Si", "Si", "Si", "C", "C", "C", "C", "C", "Si", "Si", "Si", "Si", "Si", "C", "C", "C", "C", "C", "Si", "Si", "Si", "Si", "Si", "C", "C", "C", "C", "C", "Si", "Si", "Si", "Si", "Si", "C", "C", "C", "C", "C", "Si", "Si", "Si", "Si", "Si", "C", "C", "C", "C", "C", "Si", "Si", "Si", "Si", "Si", "C", "C", "C", "C", "C", "Si", "Si", "Si", "Si", "Si", "Ir", "Ir", "Ir", "Ir", "Nb", "Nb", "Nb", "Nb", "Ir", "Ir", "Ir", "Ir", "Nb", "Nb", "Nb", "Nb", "Ir", "Ir", "Ir", "Ir", "Nb", "Nb", "Nb", "Nb", "Ir", "Ir", "Ir", "Ir"], "cartesian_positions_angstrom": [[-3.456, 4.237, -15.976], [-1.14, 5.554, -15.972], [3.081, 3.564, -15.74], [0.771, 2.23, -15.6], [-5.496, 5.103, -14.444], [-1.412, 3.357, -14.439], [0.912, 4.675, -14.435], [-3.194, 6.457, -14.436], [3.073, 3.555, -12.759], [-1.541, 6.21, -12.409], [-3.087, 3.562, -12.406], [1.512, 0.937, -12.312], [0.027, 3.511, -12.312], [3.08, 1.834, -10.385], [1.586, 4.42, -10.382], [-1.542, 4.447, -10.358], [-4.614, 4.44, -10.358], [-0.052, 1.749, -10.336], [-1.549, 6.229, -9.782], [-3.075, 3.544, -9.782], [0.007, 3.552, -9.776], [1.539, 0.9, -9.777], [3.068, 3.552, -9.681], [-4.615, 6.222, -7.873], [0.003, 3.554, -7.873], [-3.076, 3.551, -7.874], [-1.542, 6.223, -7.874], [3.073, 3.553, -7.818], [-0.001, 5.332, -7.269], [-3.077, 5.33, -7.269], [-1.537, 2.674, -7.252], [-1.532, 7.992, -7.252], [1.531, 2.662, -7.245], [-3.076, 5.33, -5.352], [-1.538, 2.67, -5.344], [0.001, 5.33, -5.352], [0.005, -0.002, -5.344], [1.536, 2.663, -5.341], [1.54, 0.887, -4.724], [-3.078, 3.555, -4.728], [-1.537, 6.215, -4.728], [3.078, 3.554, -4.728], [0.0, 3.556, -4.724], [1.538, 0.888, -2.831], [-3.077, 3.553, -2.831], [-1.538, 6.217, -2.831], [3.077, 3.553, -2.831], [0.0, 3.553, -2.831], [0.0, 1.776, -2.204], [-4.615, 4.441, -2.204], [-3.077, 7.105, -2.204], [1.538, 4.441, -2.204], [-1.538, 4.441, -2.204], [0.0, 1.776, -0.317], [-4.615, 4.441, -0.317], [-3.077, 7.105, -0.317], [1.538, 4.441, -0.317], [-1.538, 4.441, -0.317], [-3.077, 5.329, 0.307], [-1.538, 2.664, 0.307], [0.0, 5.329, 0.307], [0.0, 0.0, 0.307], [1.538, 2.664, 0.307], [-3.077, 5.329, 2.2], [-1.538, 2.664, 2.2], [0.0, 5.329, 2.2], [0.0, 0.0, 2.2], [1.538, 2.664, 2.2], [0.0, 1.776, 2.831], [-4.615, 4.441, 2.831], [-3.077, 7.105, 2.831], [1.538, 4.441, 2.831], [-1.538, 4.441, 2.831], [0.005, 1.775, 4.734], [-4.616, 4.443, 4.716], [-3.078, 7.098, 4.708], [1.535, 4.443, 4.706], [-1.533, 4.434, 4.716], [1.553, 0.887, 5.379], [-3.08, 3.554, 5.337], [-1.54, 6.21, 5.331], [3.058, 3.543, 5.323], [0.014, 3.56, 5.376], [3.042, 3.54, 7.192], [-1.543, 6.21, 7.206], [-3.072, 3.558, 7.216], [0.014, 3.57, 7.285], [-4.593, 6.196, 7.289], [4.583, 2.655, 7.759], [-1.543, 2.664, 7.77], [-0.001, 5.388, 7.884], [-3.02, 5.286, 7.916], [1.529, 2.642, 7.977], [-0.274, 0.342, 9.545], [-1.386, 2.366, 9.585], [-0.178, 5.695, 9.764], [-2.671, 5.068, 9.836], [1.357, 2.368, 9.961], [-4.702, 5.281, 11.032], [-0.395, 3.777, 11.176], [-2.952, 2.888, 11.208], [-2.696, 7.074, 11.264], [-0.736, 1.454, 12.594], [1.545, 2.858, 12.672], [-0.435, 6.143, 12.922], [-2.679, 4.814, 12.936], [-2.831, 2.419, 14.199], [-0.552, 3.783, 14.239], [-2.533, 7.187, 14.25], [-4.854, 5.882, 14.232], [-0.379, 6.146, 15.783], [-0.772, 1.49, 15.722], [-2.69, 4.818, 15.798], [1.534, 2.826, 15.754], [-0.558, 3.783, 17.249], [-2.518, 7.188, 17.24], [-2.862, 2.456, 17.244], [-4.827, 5.849, 17.242], [-0.386, 6.146, 18.688], [-0.769, 1.487, 18.792], [-2.699, 4.825, 18.695], [1.54, 2.818, 18.769], [-0.56, 3.785, 20.23], [-2.514, 7.188, 20.231], [-2.857, 2.453, 20.23], [-4.83, 5.851, 20.232]]}, "structure_relaxed_in_r2scan": {"lattice_angstrom": [[4.615, 2.664, 0.0], [-6.153, 5.329, 0.0], [-1.541, -0.745, 37.519]], "species": ["Nb", "Nb", "Nb", "Nb", "Ir", "Ir", "Ir", "Ir", "Nb", "Nb", "Nb", "Nb", "Nb", "Si", "Si", "Si", "Si", "Si", "C", "C", "C", "C", "C", "Si", "Si", "Si", "Si", "Si", "C", "C", "C", "C", "C", "Si", "Si", "Si", "Si", "Si", "C", "C", "C", "C", "C", "Si", "Si", "Si", "Si", "Si", "C", "C", "C", "C", "C", "Si", "Si", "Si", "Si", "Si", "C", "C", "C", "C", "C", "Si", "Si", "Si", "Si", "Si", "C", "C", "C", "C", "C", "Si", "Si", "Si", "Si", "Si", "C", "C", "C", "C", "C", "Si", "Si", "Si", "Si", "Si", "C", "C", "C", "C", "C", "Si", "Si", "Si", "Si", "Si", "Ir", "Ir", "Ir", "Ir", "Nb", "Nb", "Nb", "Nb", "Ir", "Ir", "Ir", "Ir", "Nb", "Nb", "Nb", "Nb", "Ir", "Ir", "Ir", "Ir", "Nb", "Nb", "Nb", "Nb", "Ir", "Ir", "Ir", "Ir"], "cartesian_positions_angstrom": [[-3.455, 4.222, -15.984], [-1.151, 5.554, -15.975], [3.083, 3.554, -15.724], [0.771, 2.225, -15.607], [-5.515, 5.115, -14.458], [-1.41, 3.329, -14.452], [0.91, 4.661, -14.439], [-3.196, 6.444, -14.433], [3.029, 3.529, -12.848], [-1.548, 6.235, -12.389], [-3.069, 3.537, -12.387], [1.502, 0.917, -12.298], [0.012, 3.508, -12.299], [3.08, 1.863, -10.413], [1.614, 4.401, -10.414], [-1.542, 4.45, -10.377], [-4.611, 4.436, -10.376], [-0.074, 1.735, -10.36], [-1.55, 6.232, -9.779], [-3.07, 3.536, -9.78], [0.011, 3.545, -9.787], [1.537, 0.904, -9.787], [3.071, 3.551, -9.638], [-4.616, 6.223, -7.886], [0.003, 3.55, -7.886], [-3.074, 3.548, -7.882], [-1.542, 6.223, -7.881], [3.074, 3.552, -7.805], [-0.001, 5.328, -7.268], [-3.078, 5.329, -7.268], [-1.537, 2.676, -7.241], [-1.528, 7.99, -7.241], [1.528, 2.659, -7.236], [-3.077, 5.33, -5.358], [-1.538, 2.673, -5.346], [0.0, 5.329, -5.358], [0.007, -0.003, -5.346], [1.532, 2.661, -5.344], [1.541, 0.886, -4.72], [-3.079, 3.555, -4.726], [-1.538, 6.214, -4.727], [3.077, 3.553, -4.727], [-0.0, 3.556, -4.72], [1.538, 0.888, -2.831], [-3.077, 3.553, -2.831], [-1.538, 6.217, -2.831], [3.077, 3.553, -2.831], [0.0, 3.553, -2.831], [0.0, 1.776, -2.204], [-4.615, 4.441, -2.204], [-3.077, 7.105, -2.204], [1.538, 4.441, -2.204], [-1.538, 4.441, -2.204], [0.0, 1.776, -0.317], [-4.615, 4.441, -0.317], [-3.077, 7.105, -0.317], [1.538, 4.441, -0.317], [-1.538, 4.441, -0.317], [-3.077, 5.329, 0.307], [-1.538, 2.664, 0.307], [0.0, 5.329, 0.307], [0.0, 0.0, 0.307], [1.538, 2.664, 0.307], [-3.077, 5.329, 2.2], [-1.538, 2.664, 2.2], [0.0, 5.329, 2.2], [0.0, 0.0, 2.2], [1.538, 2.664, 2.2], [0.0, 1.776, 2.831], [-4.615, 4.441, 2.831], [-3.077, 7.105, 2.831], [1.538, 4.441, 2.831], [-1.538, 4.441, 2.831], [0.003, 1.779, 4.742], [-4.615, 4.444, 4.723], [-3.079, 7.101, 4.711], [1.531, 4.445, 4.714], [-1.536, 4.438, 4.724], [1.553, 0.889, 5.373], [-3.081, 3.555, 5.339], [-1.542, 6.214, 5.329], [3.056, 3.546, 5.321], [0.011, 3.563, 5.377], [3.046, 3.542, 7.196], [-1.545, 6.216, 7.209], [-3.074, 3.56, 7.229], [0.008, 3.572, 7.296], [-4.593, 6.203, 7.287], [4.587, 2.662, 7.754], [-1.544, 2.658, 7.778], [-0.01, 5.397, 7.89], [-3.023, 5.291, 7.916], [1.531, 2.647, 7.975], [-0.221, 0.336, 9.555], [-1.394, 2.366, 9.604], [-0.182, 5.694, 9.778], [-2.704, 5.083, 9.836], [1.349, 2.361, 9.951], [-4.685, 5.338, 11.094], [-0.399, 3.788, 11.177], [-2.958, 2.884, 11.206], [-2.652, 7.073, 11.256], [-0.76, 1.464, 12.53], [1.542, 2.846, 12.666], [-0.426, 6.151, 12.936], [-2.674, 4.797, 12.97], [-2.821, 2.397, 14.222], [-0.548, 3.775, 14.259], [-2.534, 7.172, 14.254], [-4.87, 5.894, 14.22], [-0.371, 6.14, 15.772], [-0.763, 1.471, 15.69], [-2.693, 4.821, 15.803], [1.539, 2.817, 15.756], [-0.541, 3.759, 17.209], [-2.528, 7.194, 17.216], [-2.854, 2.447, 17.208], [-4.832, 5.845, 17.218], [-0.388, 6.152, 18.594], [-0.769, 1.486, 18.75], [-2.68, 4.798, 18.614], [1.544, 2.809, 18.752], [-0.559, 3.783, 20.154], [-2.506, 7.174, 20.155], [-2.858, 2.448, 20.16], [-4.826, 5.842, 20.154]]}}, {"contact_face": "(100)", "contact_strains_percent": [6.0, -6.9], "area_angstrom2": 65.6, "formula": "C64Ir30Nb31Si73", "electron_barrier_eV": 1.28, "hole_barrier_eV": 1.63, "interface_energy_J_per_m2": 1.24, "rough_electron_barrier_at_the_opposite_face_eV": 0.6, "k_mesh": [6, 2, 1], "largest_force_eV_per_angstrom": 0.094, "relaxation_settled": true, "thickest_mixed_layer_angstrom": 0.5, "contact_atoms": 61, "contact_atoms_over_3.6_angstrom_from_the_semiconductors": 39, "structure_from_the_learned_potential": {"lattice_angstrom": [[4.615, 2.664, 0.0], [-6.153, 10.658, 0.0], [-0.753, 3.099, 37.008]], "species": ["Nb", "Nb", "Nb", "Nb", "Nb", "Nb", "Ir", "Ir", "Ir", "Ir", "Ir", "Ir", "Si", "Nb", "Nb", "Nb", "Nb", "Nb", "Nb", "Nb", "Si", "Si", "Si", "Si", "Si", "Si", "Si", "Si", "C", "C", "C", "C", "C", "C", "C", "C", "Si", "Si", "Si", "Si", "Si", "Si", "Si", "Si", "C", "C", "C", "C", "C", "C", "C", "C", "Si", "Si", "Si", "Si", "Si", "Si", "Si", "Si", "C", "C", "C", "C", "C", "C", "C", "C", "Si", "Si", "Si", "Si", "Si", "Si", "Si", "Si", "C", "C", "C", "C", "C", "C", "C", "C", "Si", "Si", "Si", "Si", "Si", "Si", "Si", "Si", "C", "C", "C", "C", "C", "C", "C", "C", "Si", "Si", "Si", "Si", "Si", "Si", "Si", "Si", "C", "C", "C", "C", "C", "C", "C", "C", "Si", "Si", "Si", "Si", "Si", "Si", "Si", "Si", "C", "C", "C", "C", "C", "C", "C", "C", "Si", "Si", "Si", "Si", "Si", "Si", "Si", "Si", "C", "C", "C", "C", "C", "C", "C", "C", "Si", "Si", "Si", "Si", "Si", "Si", "Si", "Si", "Ir", "Ir", "Ir", "Ir", "Ir", "Ir", "Nb", "Nb", "Nb", "Nb", "Nb", "Nb", "Ir", "Ir", "Ir", "Ir", "Ir", "Ir", "Nb", "Nb", "Nb", "Nb", "Nb", "Nb", "Ir", "Ir", "Ir", "Ir", "Ir", "Ir", "Nb", "Nb", "Nb", "Nb", "Nb", "Nb", "Ir", "Ir", "Ir", "Ir", "Ir", "Ir"], "cartesian_positions_angstrom": [[-0.368, 4.236, -15.839], [1.963, 5.526, -15.846], [-4.5, 11.411, -15.696], [-0.094, 9.097, -15.669], [-2.203, 12.756, -15.671], [-2.387, 7.737, -15.472], [-2.468, 5.198, -14.418], [-0.158, 6.586, -14.406], [-4.601, 8.956, -14.385], [1.739, 3.23, -14.432], [-0.523, 1.877, -14.418], [-2.314, 10.272, -14.36], [-1.722, 11.975, -12.848], [-0.106, 9.044, -12.809], [-4.583, 11.451, -12.624], [-0.008, 3.547, -12.444], [1.504, 6.258, -12.41], [-1.586, 6.313, -12.307], [3.096, 3.489, -12.286], [-3.034, 8.876, -12.268], [-1.48, 9.786, -10.395], [-0.005, 7.178, -10.381], [0.04, 1.769, -10.387], [-1.544, 4.448, -10.374], [1.529, 4.45, -10.371], [-4.647, 9.776, -10.386], [-3.065, 12.366, -10.35], [-3.146, 7.094, -10.334], [-0.004, 3.55, -9.791], [1.525, 6.232, -9.788], [3.085, 3.537, -9.791], [-3.074, 8.898, -9.784], [-1.546, 6.234, -9.777], [-4.613, 11.534, -9.741], [-1.526, 11.535, -9.726], [-0.016, 8.89, -9.669], [1.532, 6.225, -7.881], [3.08, 3.546, -7.886], [-0.002, 3.552, -7.882], [-1.542, 6.226, -7.876], [-3.074, 8.891, -7.879], [-4.614, 11.54, -7.85], [-1.532, 11.544, -7.845], [-0.005, 8.888, -7.813], [3.073, 5.328, -7.28], [-0.002, 5.33, -7.274], [1.537, 2.668, -7.268], [-3.071, 5.327, -7.252], [4.612, 2.668, -7.25], [-1.547, 7.993, -7.244], [-3.075, 10.658, -7.246], [-4.606, 8.004, -7.237], [-4.61, 7.999, -5.339], [-3.075, 10.658, -5.343], [-3.072, 5.327, -5.346], [-1.542, 7.993, -5.342], [-1.539, 2.664, -5.359], [0.0, 5.329, -5.356], [-0.001, 0.003, -5.345], [1.538, 2.668, -5.354], [-1.538, 11.549, -4.722], [1.538, 0.891, -4.726], [0.002, 8.881, -4.725], [-3.075, 8.884, -4.716], [1.539, 6.214, -4.73], [-1.536, 6.215, -4.724], [3.075, 3.555, -4.728], [-0.002, 3.553, -4.733], [-1.538, 11.546, -2.831], [1.538, 0.888, -2.831], [0.0, 8.882, -2.831], [-3.077, 8.882, -2.831], [1.538, 6.217, -2.831], [-1.538, 6.217, -2.831], [3.077, 3.553, -2.831], [0.0, 3.553, -2.831], [-3.077, 12.434, -2.204], [0.0, 1.776, -2.204], [-1.538, 9.77, -2.204], [-4.615, 9.77, -2.204], [0.0, 7.105, -2.204], [-3.077, 7.105, -2.204], [1.538, 4.441, -2.204], [-1.538, 4.441, -2.204], [-3.077, 12.434, -0.317], [0.0, 1.776, -0.317], [-1.538, 9.77, -0.317], [-4.615, 9.77, -0.317], [0.0, 7.105, -0.317], [-3.077, 7.105, -0.317], [1.538, 4.441, -0.317], [-1.538, 4.441, -0.317], [-4.615, 7.993, 0.307], [-3.077, 10.658, 0.307], [-3.077, 5.329, 0.307], [-1.538, 7.993, 0.307], [-1.538, 2.664, 0.307], [0.0, 5.329, 0.307], [0.0, 0.0, 0.307], [1.538, 2.664, 0.307], [-4.615, 7.993, 2.2], [-3.077, 10.658, 2.2], [-3.077, 5.329, 2.2], [-1.538, 7.993, 2.2], [-1.538, 2.664, 2.2], [0.0, 5.329, 2.2], [0.0, 0.0, 2.2], [1.538, 2.664, 2.2], [-3.077, 12.434, 2.831], [0.0, 1.776, 2.831], [-1.538, 9.77, 2.831], [-4.615, 9.77, 2.831], [0.0, 7.105, 2.831], [-3.077, 7.105, 2.831], [1.538, 4.441, 2.831], [-1.538, 4.441, 2.831], [-3.08, 12.439, 4.702], [0.005, 1.767, 4.702], [-1.537, 9.762, 4.716], [-4.607, 9.755, 4.723], [0.004, 7.106, 4.725], [-3.072, 7.105, 4.725], [1.532, 4.452, 4.722], [-1.542, 4.442, 4.715], [-1.557, 11.539, 5.324], [1.553, 0.874, 5.332], [0.003, 8.879, 5.354], [-3.057, 8.875, 5.386], [1.545, 6.233, 5.385], [-1.537, 6.218, 5.353], [3.073, 3.568, 5.331], [-0.013, 3.535, 5.323], [-0.015, 3.512, 7.196], [-1.578, 11.548, 7.196], [3.07, 3.578, 7.212], [-4.594, 11.523, 7.213], [-1.521, 6.213, 7.244], [0.008, 8.893, 7.245], [1.54, 6.247, 7.3], [-3.046, 8.861, 7.302], [-0.01, 0.02, 7.758], [1.554, 2.641, 7.759], [-0.0, 5.285, 7.777], [-0.036, 10.674, 7.779], [-3.07, 5.404, 7.939], [-1.464, 7.955, 7.938], [-3.087, 10.637, 7.963], [3.058, 5.324, 7.964], [0.194, 4.868, 9.562], [-0.303, 11.053, 9.563], [-5.994, 10.485, 9.592], [1.47, 2.89, 9.593], [-3.057, 5.739, 9.866], [-1.168, 7.793, 9.867], [-3.276, 10.422, 9.946], [2.781, 5.262, 9.951], [-3.229, 7.995, 11.083], [0.702, 6.52, 11.085], [1.159, 1.233, 11.169], [3.187, 3.048, 11.172], [-1.227, 9.77, 11.233], [-1.376, 4.699, 11.235], [0.912, 3.862, 12.61], [-5.415, 9.502, 12.588], [-3.138, 10.907, 12.664], [-1.356, 2.481, 12.679], [-1.17, 7.238, 12.774], [1.074, 8.678, 12.774], [0.8, 1.376, 14.022], [3.141, 2.655, 14.021], [-3.342, 8.486, 14.055], [1.065, 6.184, 14.059], [-1.279, 4.881, 14.105], [-1.026, 9.768, 14.101], [-1.126, 7.334, 15.576], [0.932, 3.751, 15.487], [-3.207, 10.917, 15.544], [-3.445, 6.022, 15.574], [-1.37, 2.41, 15.559], [-5.509, 9.575, 15.477], [-1.04, 9.836, 16.945], [1.065, 6.194, 16.921], [3.108, 2.654, 16.954], [-3.342, 8.498, 16.928], [-1.239, 4.855, 16.939], [0.804, 1.32, 16.953], [-1.14, 7.35, 18.3], [0.94, 3.738, 18.368], [-3.201, 10.912, 18.455], [-3.449, 6.021, 18.298], [-1.365, 2.401, 18.391], [-5.512, 9.585, 18.409], [-1.012, 9.793, 19.783], [1.063, 6.21, 19.732], [3.099, 2.672, 19.876], [-3.315, 8.471, 19.775], [-1.246, 4.88, 19.745], [0.803, 1.345, 19.866]]}, "structure_relaxed_in_r2scan": {"lattice_angstrom": [[4.615, 2.664, 0.0], [-6.153, 10.658, 0.0], [-0.744, 3.063, 36.927]], "species": ["Nb", "Nb", "Nb", "Nb", "Nb", "Nb", "Ir", "Ir", "Ir", "Ir", "Ir", "Ir", "Si", "Nb", "Nb", "Nb", "Nb", "Nb", "Nb", "Nb", "Si", "Si", "Si", "Si", "Si", "Si", "Si", "Si", "C", "C", "C", "C", "C", "C", "C", "C", "Si", "Si", "Si", "Si", "Si", "Si", "Si", "Si", "C", "C", "C", "C", "C", "C", "C", "C", "Si", "Si", "Si", "Si", "Si", "Si", "Si", "Si", "C", "C", "C", "C", "C", "C", "C", "C", "Si", "Si", "Si", "Si", "Si", "Si", "Si", "Si", "C", "C", "C", "C", "C", "C", "C", "C", "Si", "Si", "Si", "Si", "Si", "Si", "Si", "Si", "C", "C", "C", "C", "C", "C", "C", "C", "Si", "Si", "Si", "Si", "Si", "Si", "Si", "Si", "C", "C", "C", "C", "C", "C", "C", "C", "Si", "Si", "Si", "Si", "Si", "Si", "Si", "Si", "C", "C", "C", "C", "C", "C", "C", "C", "Si", "Si", "Si", "Si", "Si", "Si", "Si", "Si", "C", "C", "C", "C", "C", "C", "C", "C", "Si", "Si", "Si", "Si", "Si", "Si", "Si", "Si", "Ir", "Ir", "Ir", "Ir", "Ir", "Ir", "Nb", "Nb", "Nb", "Nb", "Nb", "Nb", "Ir", "Ir", "Ir", "Ir", "Ir", "Ir", "Nb", "Nb", "Nb", "Nb", "Nb", "Nb", "Ir", "Ir", "Ir", "Ir", "Ir", "Ir", "Nb", "Nb", "Nb", "Nb", "Nb", "Nb", "Ir", "Ir", "Ir", "Ir", "Ir", "Ir"], "cartesian_positions_angstrom": [[-0.42, 4.3, -15.82], [1.921, 5.574, -15.847], [-4.541, 11.418, -15.777], [-0.128, 9.12, -15.785], [-2.273, 12.814, -15.384], [-2.378, 7.683, -15.414], [-2.544, 5.246, -14.423], [-0.18, 6.603, -14.413], [-4.596, 8.921, -14.476], [1.683, 3.28, -14.432], [-0.583, 1.954, -14.413], [-2.316, 10.228, -14.437], [-1.634, 11.794, -12.806], [-0.17, 9.103, -12.884], [-4.6, 11.373, -12.833], [0.015, 3.519, -12.403], [1.499, 6.259, -12.401], [-1.595, 6.308, -12.305], [3.123, 3.4, -12.294], [-3.081, 8.874, -12.287], [-1.458, 9.78, -10.418], [0.009, 7.194, -10.414], [0.082, 1.742, -10.416], [-1.533, 4.455, -10.398], [1.559, 4.431, -10.406], [-4.678, 9.818, -10.402], [-3.087, 12.321, -10.359], [-3.161, 7.099, -10.362], [0.011, 3.546, -9.802], [1.54, 6.224, -9.802], [3.109, 3.511, -9.808], [-3.086, 8.908, -9.809], [-1.545, 6.249, -9.8], [-4.615, 11.531, -9.658], [-1.53, 11.526, -9.71], [-0.005, 8.886, -9.649], [1.538, 6.219, -7.897], [3.089, 3.536, -7.898], [0.005, 3.547, -7.896], [-1.541, 6.228, -7.896], [-3.078, 8.892, -7.895], [-4.614, 11.536, -7.811], [-1.534, 11.54, -7.844], [-0.002, 8.886, -7.812], [3.078, 5.322, -7.286], [-0.001, 5.329, -7.282], [1.542, 2.673, -7.254], [-3.065, 5.322, -7.253], [4.609, 2.66, -7.225], [-1.55, 7.992, -7.245], [-3.071, 10.65, -7.225], [-4.604, 8.002, -7.229], [-4.608, 7.999, -5.341], [-3.072, 10.652, -5.338], [-3.069, 5.324, -5.354], [-1.545, 7.991, -5.349], [-1.538, 2.662, -5.368], [-0.0, 5.329, -5.367], [-0.005, -0.0, -5.339], [1.54, 2.671, -5.353], [-1.536, 11.546, -4.714], [1.539, 0.891, -4.722], [0.003, 8.879, -4.726], [-3.074, 8.881, -4.71], [1.54, 6.213, -4.732], [-1.535, 6.215, -4.725], [3.075, 3.556, -4.721], [-0.003, 3.554, -4.732], [-1.538, 11.546, -2.831], [1.538, 0.888, -2.831], [0.0, 8.882, -2.831], [-3.077, 8.882, -2.831], [1.538, 6.217, -2.831], [-1.538, 6.217, -2.831], [3.077, 3.553, -2.831], [0.0, 3.553, -2.831], [-3.077, 12.434, -2.204], [0.0, 1.776, -2.204], [-1.538, 9.77, -2.204], [-4.615, 9.77, -2.204], [0.0, 7.105, -2.204], [-3.077, 7.105, -2.204], [1.538, 4.441, -2.204], [-1.538, 4.441, -2.204], [-3.077, 12.434, -0.317], [0.0, 1.776, -0.317], [-1.538, 9.77, -0.317], [-4.615, 9.77, -0.317], [0.0, 7.105, -0.317], [-3.077, 7.105, -0.317], [1.538, 4.441, -0.317], [-1.538, 4.441, -0.317], [-4.615, 7.993, 0.307], [-3.077, 10.658, 0.307], [-3.077, 5.329, 0.307], [-1.538, 7.993, 0.307], [-1.538, 2.664, 0.307], [0.0, 5.329, 0.307], [0.0, 0.0, 0.307], [1.538, 2.664, 0.307], [-4.615, 7.993, 2.2], [-3.077, 10.658, 2.2], [-3.077, 5.329, 2.2], [-1.538, 7.993, 2.2], [-1.538, 2.664, 2.2], [0.0, 5.329, 2.2], [0.0, 0.0, 2.2], [1.538, 2.664, 2.2], [-3.077, 12.434, 2.831], [0.0, 1.776, 2.831], [-1.538, 9.77, 2.831], [-4.615, 9.77, 2.831], [0.0, 7.105, 2.831], [-3.077, 7.105, 2.831], [1.538, 4.441, 2.831], [-1.538, 4.441, 2.831], [-3.082, 12.442, 4.71], [0.005, 1.768, 4.71], [-1.538, 9.765, 4.72], [-4.608, 9.761, 4.731], [0.004, 7.108, 4.729], [-3.072, 7.106, 4.729], [1.535, 4.451, 4.731], [-1.541, 4.442, 4.72], [-1.559, 11.543, 5.323], [1.553, 0.879, 5.335], [0.003, 8.882, 5.346], [-3.058, 8.878, 5.381], [1.545, 6.235, 5.381], [-1.536, 6.218, 5.346], [3.076, 3.57, 5.336], [-0.013, 3.535, 5.322], [-0.012, 3.517, 7.199], [-1.574, 11.552, 7.199], [3.076, 3.582, 7.225], [-4.59, 11.53, 7.225], [-1.522, 6.216, 7.238], [0.008, 8.895, 7.238], [1.542, 6.248, 7.302], [-3.047, 8.867, 7.303], [-0.001, 0.02, 7.766], [1.557, 2.652, 7.766], [0.0, 5.286, 7.772], [-0.037, 10.678, 7.772], [-3.07, 5.409, 7.927], [-1.464, 7.957, 7.928], [-3.084, 10.642, 7.97], [3.06, 5.33, 7.971], [0.174, 4.894, 9.568], [-0.29, 11.024, 9.568], [-5.994, 10.493, 9.604], [1.475, 2.885, 9.604], [-3.047, 5.753, 9.844], [-1.153, 7.8, 9.846], [-3.282, 10.414, 9.966], [2.763, 5.272, 9.967], [-3.207, 7.994, 11.074], [0.707, 6.545, 11.078], [1.18, 1.239, 11.181], [3.201, 3.068, 11.184], [-1.216, 9.76, 11.241], [-1.382, 4.728, 11.244], [0.918, 3.902, 12.41], [-5.385, 9.497, 12.406], [-3.106, 10.942, 12.736], [-1.316, 2.504, 12.736], [-1.176, 7.218, 12.771], [1.048, 8.695, 12.757], [0.825, 1.337, 14.026], [3.118, 2.702, 14.027], [-3.361, 8.481, 14.042], [1.047, 6.178, 14.047], [-1.308, 4.889, 14.115], [-1.038, 9.743, 14.111], [-1.142, 7.318, 15.562], [0.902, 3.754, 15.31], [-3.226, 10.906, 15.624], [-3.466, 6.016, 15.526], [-1.391, 2.408, 15.622], [-5.526, 9.551, 15.323], [-1.048, 9.804, 16.899], [1.053, 6.173, 16.876], [3.077, 2.66, 16.897], [-3.359, 8.478, 16.882], [-1.266, 4.849, 16.9], [0.767, 1.338, 16.894], [-1.162, 7.333, 18.277], [0.894, 3.769, 18.234], [-3.222, 10.898, 18.502], [-3.457, 5.979, 18.235], [-1.394, 2.404, 18.516], [-5.533, 9.569, 18.254], [-1.022, 9.78, 19.702], [1.041, 6.208, 19.69], [3.072, 2.67, 19.756], [-3.33, 8.449, 19.687], [-1.271, 4.875, 19.709], [0.775, 1.338, 19.738]]}}, {"contact_face": "(101)", "contact_strains_percent": [-4.1, -6.9], "area_angstrom2": 24.6, "formula": "C24Ir12Nb12Si26", "electron_barrier_eV": 1.5, "hole_barrier_eV": 1.41, "interface_energy_J_per_m2": 0.95, "rough_electron_barrier_at_the_opposite_face_eV": 1.5, "k_mesh": [6, 6, 1], "largest_force_eV_per_angstrom": 0.119, "relaxation_settled": true, "thickest_mixed_layer_angstrom": 0.0, "contact_atoms": 24, "contact_atoms_over_3.6_angstrom_from_the_semiconductors": 16, "structure_from_the_learned_potential": {"lattice_angstrom": [[4.615, 2.664, 0.0], [-4.615, 2.664, 0.0], [-0.703, 1.632, 37.166]], "species": ["Nb", "Nb", "Ir", "Ir", "Ir", "Ir", "Nb", "Nb", "Si", "Si", "Si", "C", "C", "C", "Si", "Si", "Si", "C", "C", "C", "Si", "Si", "Si", "C", "C", "C", "Si", "Si", "Si", "C", "C", "C", "Si", "Si", "Si", "C", "C", "C", "Si", "Si", "Si", "C", "C", "C", "Si", "Si", "Si", "C", "C", "C", "Si", "Si", "Si", "C", "C", "C", "Si", "Si", "Nb", "Ir", "Ir", "Nb", "Ir", "Nb", "Nb", "Ir", "Nb", "Nb", "Ir", "Ir", "Nb", "Nb", "Ir", "Ir"], "cartesian_positions_angstrom": [[1.583, 1.443, -15.21], [-0.753, 2.745, -15.223], [3.85, 2.792, -15.825], [1.525, 4.1, -15.795], [-1.985, 3.52, -12.651], [0.3, 2.135, -12.728], [-4.381, 2.188, -13.341], [-2.073, 0.887, -13.271], [-1.548, 4.403, -10.429], [0.016, 1.783, -10.39], [1.55, 4.469, -10.457], [3.072, 3.543, -9.815], [-3.08, 3.552, -9.713], [0.015, 3.57, -9.757], [-1.542, 0.889, -7.898], [1.54, 0.888, -7.851], [0.008, 3.563, -7.874], [1.544, 2.672, -7.245], [-0.008, 0.007, -7.246], [-1.53, 2.661, -7.254], [-1.535, 2.662, -5.357], [-0.003, 0.003, -5.353], [1.542, 2.668, -5.352], [1.54, 0.888, -4.722], [-1.537, 0.89, -4.714], [0.001, 3.554, -4.72], [1.538, 0.888, -2.831], [-1.538, 0.888, -2.831], [0.0, 3.553, -2.831], [0.0, 1.776, -2.204], [1.538, 4.441, -2.204], [-1.538, 4.441, -2.204], [0.0, 1.776, -0.317], [1.538, 4.441, -0.317], [-1.538, 4.441, -0.317], [-1.538, 2.664, 0.307], [0.0, 0.0, 0.307], [1.538, 2.664, 0.307], [-1.538, 2.664, 2.2], [0.0, 0.0, 2.2], [1.538, 2.664, 2.2], [0.0, 1.776, 2.831], [1.538, 4.441, 2.831], [-1.538, 4.441, 2.831], [-0.002, 1.771, 4.718], [1.54, 4.443, 4.718], [-1.54, 4.44, 4.722], [1.536, 0.891, 5.357], [-1.543, 0.886, 5.357], [0.006, 3.547, 5.332], [0.035, 3.528, 7.21], [1.535, 0.916, 7.258], [3.048, 3.536, 7.258], [-0.002, 5.312, 7.817], [-1.528, 2.67, 7.818], [1.533, 2.664, 7.934], [-1.383, 2.907, 9.656], [-0.129, 5.074, 9.656], [1.517, 2.674, 10.262], [-0.989, 1.226, 11.268], [-3.093, 2.909, 11.272], [-0.531, 3.858, 12.073], [1.845, 2.491, 12.999], [-0.269, 1.026, 13.941], [-2.559, 2.388, 13.945], [-0.183, 3.663, 14.584], [-1.4, 4.366, 16.957], [0.939, 3.024, 17.003], [-3.736, 3.01, 16.358], [-1.388, 1.746, 16.356], [-2.632, 2.435, 18.899], [-0.339, 1.074, 18.89], [-0.302, 3.74, 19.452], [1.998, 2.405, 19.527]]}, "structure_relaxed_in_r2scan": {"lattice_angstrom": [[4.615, 2.664, 0.0], [-4.615, 2.664, 0.0], [-0.755, 1.746, 37.066]], "species": ["Nb", "Nb", "Ir", "Ir", "Ir", "Ir", "Nb", "Nb", "Si", "Si", "Si", "C", "C", "C", "Si", "Si", "Si", "C", "C", "C", "Si", "Si", "Si", "C", "C", "C", "Si", "Si", "Si", "C", "C", "C", "Si", "Si", "Si", "C", "C", "C", "Si", "Si", "Si", "C", "C", "C", "Si", "Si", "Si", "C", "C", "C", "Si", "Si", "Si", "C", "C", "C", "Si", "Si", "Nb", "Ir", "Ir", "Nb", "Ir", "Nb", "Nb", "Ir", "Nb", "Nb", "Ir", "Ir", "Nb", "Nb", "Ir", "Ir"], "cartesian_positions_angstrom": [[1.6, 1.331, -15.062], [-0.724, 2.685, -15.276], [3.784, 2.704, -15.857], [1.533, 4.077, -15.786], [-2.16, 3.567, -12.576], [0.106, 2.142, -12.745], [-4.638, 2.216, -13.374], [-2.311, 0.97, -13.24], [-1.541, 4.427, -10.397], [-0.003, 1.785, -10.393], [1.542, 4.46, -10.459], [3.071, 3.551, -9.788], [-3.093, 3.553, -9.737], [0.009, 3.571, -9.756], [-1.543, 0.89, -7.882], [1.536, 0.887, -7.857], [0.008, 3.56, -7.87], [1.541, 2.667, -7.243], [-0.006, 0.005, -7.242], [-1.535, 2.666, -7.25], [-1.535, 2.666, -5.353], [-0.002, 0.002, -5.349], [1.542, 2.667, -5.35], [1.539, 0.889, -4.72], [-1.538, 0.892, -4.717], [0.002, 3.554, -4.72], [1.538, 0.888, -2.831], [-1.538, 0.888, -2.831], [0.0, 3.553, -2.831], [0.0, 1.776, -2.204], [1.538, 4.441, -2.204], [-1.538, 4.441, -2.204], [0.0, 1.776, -0.317], [1.538, 4.441, -0.317], [-1.538, 4.441, -0.317], [-1.538, 2.664, 0.307], [0.0, 0.0, 0.307], [1.538, 2.664, 0.307], [-1.538, 2.664, 2.2], [0.0, 0.0, 2.2], [1.538, 2.664, 2.2], [0.0, 1.776, 2.831], [1.538, 4.441, 2.831], [-1.538, 4.441, 2.831], [-0.002, 1.772, 4.718], [1.537, 4.444, 4.718], [-1.541, 4.444, 4.72], [1.536, 0.892, 5.352], [-1.546, 0.89, 5.353], [0.002, 3.549, 5.327], [0.032, 3.534, 7.205], [1.539, 0.916, 7.251], [3.052, 3.536, 7.251], [-0.0, 5.314, 7.813], [-1.526, 2.671, 7.812], [1.53, 2.668, 7.932], [-1.405, 2.886, 9.646], [-0.125, 5.1, 9.648], [1.512, 2.676, 10.22], [-1.045, 1.205, 11.297], [-3.105, 2.962, 11.297], [-0.434, 3.797, 12.012], [2.15, 2.31, 13.165], [0.017, 1.029, 13.834], [-2.417, 2.123, 13.844], [-0.215, 3.68, 14.523], [-1.104, 4.229, 17.049], [1.235, 2.864, 16.741], [-3.593, 2.922, 16.23], [-1.219, 1.693, 16.276], [-2.764, 2.488, 18.723], [-0.436, 1.189, 18.807], [-0.318, 3.783, 19.493], [1.934, 2.43, 19.402]]}}], "notes_on_the_results": {"notes": ["the search could add or remove atoms at the chemical potentials given, as if from a reservoir, and the interface energy includes what that gained; had the two crystals been their only source, with pure elements left over, the same cells would give 1.60 J/m², or less if those elements reacted in turn", "in cell 3 the thin contact has sheared, changed its structure or lost its order, as most atoms in its middle have left its crystal's sites, and the interface energy includes what that gained"]}, "run_times": ["structure search with the learned potential PET-MAD, 4 runs (74 to 198 atoms): 442 to 1,019 s each on 16 vCPUs (AMD EPYC).", "r²SCAN relaxation in our DFT code, 3 runs (74 to 198 atoms): 206 to 555 s each on 16 vCPUs (AMD EPYC, Intel Xeon).", "r²SCAN single point in our DFT code (126 atoms): 495 s on 16 vCPUs (Intel Xeon).", "r²SCAN single point in our DFT code, 2 runs (74 to 198 atoms): 72 to 185 s each on 16 vCPUs (AMD EPYC)."]}